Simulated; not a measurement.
{"formula": "Fr5Ce2F12", "space_group": "C2/m", "property": "relaxed structure and formation energy", "method": {"name": "r²SCAN+U (U = 1 eV on Ce)", "program": "dft", "known_error": "On oxides and halides of Ce and uranium in our tests, it missed measured formation enthalpies by 0.04 eV per atom on average."}, "notes": ["DFT took every step of the relaxation. No distortion of lower symmetry was looked for, except any that an order of spins or orbitals brings, so the crystal may be unstable against one.", "The values with spin–orbit coupling rest on a further run, with no atom moved and the spins started along c. All the others leave it out.", "The hull is built from a list of measured and predicted phases of these elements, in the same method. Most of those were relaxed by a learned potential and then loosely by DFT, which in a few left the potential's cell as it was.", "The energies of the metals with a U, and of O₂, F₂ and Cl₂, each have a shift that is fitted to measured formation enthalpies.", "In our tests on fluorides of Cr and Co, the method favoured the metal's higher valence by about 0.2 eV per metal atom, which bears on the energy above the hull.", "A label such as Fr1 counts that element's sites, in the structure's order.", "The formation energy is relative to bcc Fr (a calculated form, as the solid has never been made), Ce's fitted energy and F₂'s fitted energy.", "Our list of phases has no other structure of this formula, so none was compared.", "Nearly all the compounds of Fr from which the hull is built are copies of like elements' compounds, so a missing competing phase is likelier than usual.", "Francium has no stable isotope, so this crystal is radioactive.", "The electrons with a U may settle in several states, and this is the lowest that a search found in this cell. The moment on Ce is the spin alone, without the orbital moment, which opposes the spin and is usually larger.", "The formation energy isn't corrected for spin–orbit coupling.", "r²SCAN+U can choose the wrong magnetic order, or give one to a crystal that really has none."], "caution": "Some of these results are doubtful; see the notes after them.", "structure": {"cell": {"a": 14.48, "b": 8.242, "c": 7.651, "beta": 107.27}, "sites": [["Fr", "2a", 0, 0, 0], ["Fr", "4i", 0.2446, 0, 0.4409], ["Fr", "4i", 0.3339, 0, 0.9655], ["Ce", "4h", 0, 0.2503, 0.5], ["F", "4i", 0.0394, 0, 0.3816], ["F", "4i", 0.4309, 0, 0.3584], ["F", "8j", 0.0874, 0.2974, 0.2991], ["F", "8j", 0.1436, 0.1995, 0.7178]], "relaxed_in": "r²SCAN+U (U = 1 eV on Ce)", "before_relaxation": {"source": "a guess, made by putting other elements into another crystal's structure, with its cell estimated from like compounds, by learned potentials and a fit to DFT's volumes", "space_group": "C2/m", "cell": {"a": 14.73, "b": 8.383, "c": 7.475, "beta": 108.7}, "sites": [["Fr", "2a", 0, 0, 0], ["Fr", "4i", 0.2462, 0, 0.3928], ["Fr", "4i", 0.3249, 0, 0.9369], ["Ce", "4h", 0, 0.2493, 0.5], ["F", "4i", 0.0559, 0, 0.4044], ["F", "4i", 0.4344, 0, 0.3411], ["F", "8j", 0.1068, 0.2975, 0.332], ["F", "8j", 0.1271, 0.1978, 0.7721]]}}, "values": {"formation_energy_eV_per_atom": -3.528, "energy_above_hull_meV_per_atom": 5, "band_gap_eV": 0.0, "states_at_fermi_level_per_eV_per_atom": 0.53, "unenhanced_sommerfeld_coefficient_mJ_per_K2_per_mol_of_atoms": 1.25, "density_g_per_cm3": 6.18, "volume_Å3_per_atom": 22.94, "magnetic_order": "ferromagnetic", "kind_of_order_is_decided_in_this_method": false, "net_moment_μB_per_formula_unit": 1.0, "band_gap_with_spin_orbit_eV": 0.0, "states_at_fermi_level_with_spin_orbit_per_eV_per_atom": 0.53, "dimensions_of_bonding": 3, "is_polar": false, "nearest_neighbours_Å": {"Ce–F": 2.28, "Fr–F": 2.8}, "neighbours": {"Fr1": "10 F (2 at 2.80, 4 at 3.34 and 4 at 3.79 Å, the nearest two 180° apart)", "Fr2": "10 F at 2.87 to 3.38 Å", "Fr3": "7 F at 2.92 to 3.41 Å", "Ce": "8 F at 2.28 to 2.40 Å", "F1 and F2": "2 Ce at 2.39 to 2.40 Å (118 to 119° apart) and 2 Fr at 2.80 to 2.95 Å", "F3": "1 Ce at 2.30 Å and 4 Fr at 3.09 to 3.34 Å", "F4": "1 Ce at 2.28 Å and 5 Fr at 3.28 to 3.79 Å"}, "shortest_distances_of_other_pairs_Å": {"Fr–Fr": 3.83}, "lowest_mixture_of_other_formulas": [{"formula": "Fr3CeF7", "space_group": "Cm", "share_of_atoms": 0.579, "formation_energy_eV_per_atom": -3.45, "structure_is_by_analogy": true}, {"formula": "Fr3CeF6", "space_group": "C2/m", "share_of_atoms": 0.263, "formation_energy_eV_per_atom": -3.476, "structure_is_by_analogy": true}, {"formula": "FrCeF4", "space_group": "Pnma", "share_of_atoms": 0.158, "formation_energy_eV_per_atom": -3.928, "structure_is_by_analogy": true}], "energy_above_that_mixture_meV_per_atom": 5}, "notes_on_the_results": {"notes": ["The states at the Fermi level are averaged over about 0.1 eV. Its bands overlap so little that this average may be what gives it most of them, so they and the Sommerfeld coefficient are only rough.", "The crystal's relaxation moved far from the starting structure.", "Through its 8 F, Ce shares edges with 2 Ce. That count leaves out Fr.", "The magnetic order is undecided, since the lowest states are too close to rank with confidence.", "Occupations of the f shells' natural orbitals, out of 1 for each spin, with U = 1 eV on Ce: Ce, majority 0.51, 0.05 × 2, 0.03, 0.02 × 3 and minority 0.05, 0.04, 0.03, 0.02 × 3, 0.01.", "Any gap is under 0.05 eV, as the valence and conduction bands touch or nearly do. They are at most 0.01 eV apart.", "The crystal comes out as a metal with its U, which suits insulators: a U favours moments, and an order of charges or orbitals that would open a gap can be missed."]}, "run_times": {"relaxation_and_ground_state": ["The learned potential PET-MAD, first guess at the structure, which DFT may not use (19 atoms): 14 s on 4 vCPUs (AMD EPYC).", "r²SCAN+U single point, 8 runs (19 atoms, spin-polarised): from 59 s (16 k-points, light settings) to 2.5 min (24 k-points) on 4 vCPUs (Intel Xeon), summing to 13 min.", "r²SCAN+U single point, 32 runs: from 13 s (19 atoms, 72 k-points, light settings) to 15 min (38 atoms, 112 k-points, spin-polarised) on 16 vCPUs, summing to 76 min.", "r²SCAN+U search for the lowest filling of the orbitals, 4 runs (19 atoms, 6 k-points, spin-polarised, light settings): 37 to 49 s each on 4 vCPUs (Intel Xeon), summing to 3.0 min.", "r²SCAN+U relaxation, 3 runs (19 atoms, spin-polarised): from 4.1 min (96 k-points, 4 steps) to 8.6 min (96 k-points, 8 steps) on 16 vCPUs (Intel Xeon), summing to 18 min.", "r²SCAN+U single point with band energies, 2 runs (19 atoms, 224 k-points, spin-polarised): 2.6 min (bands at 38 k-points) and 4.3 min (bands at 151 k-points) on 16 vCPUs (Intel Xeon).", "r²SCAN+U single point with density of states (19 atoms, 48 k-points, 384-point k-mesh for the density of states, spin-polarised): 91 s on 16 vCPUs (Intel Xeon).", "r²SCAN+U+SOC single point with density of states (19 atoms, 48 k-points, 384-point k-mesh for the density of states): 13 min on 16 vCPUs (Intel Xeon).", "Together these used 32 vCPU-hours."]}}